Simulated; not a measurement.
{"formula": "MgCrO4", "space_group": "Cmcm", "property": "point defect", "of": {"defect": "interstitial O"}, "method": {"name": "r²SCAN supercell at one k-point, searched from several starting structures in PBEsol, relaxed in VASP, given its energies by single points in our DFT code, corrected for its size, and set against HSE06's band edges", "program": "VASP 6.6.1 for the supercells' structures, with our DFT code for their energies, our DFT code for the band edges and the permittivity, and pydefect 0.10.1 for the correction", "known_error": "This sort of defect wasn't checked systematically, but donors' levels deeper than 0.1 eV were 0.4 eV from measured ones on average, and anion vacancies' 0.6 eV; formation energies were 0.5 eV off for Schottky and Frenkel pairs, nearly all in halides, and a like calculation of neutral oxygen vacancies was 0.8 eV off. All those tests but the oxygen vacancies' had VASP's energies for the supercells, and not our DFT code's. The cells weren't relaxed again in our DFT code, which would usually change the energies only slightly. A capture's relaxation and emission peak are more sensitive to that."}, "notes": ["Charges from +2 to −2 were calculated, in a supercell of 96 atoms whose images lie 11.0 Å apart. There, at one mean-value k-point, away from Γ, VASP relaxed 16 defect structures with PBEsol, and then, with r²SCAN, the best at each charge that the defect held. A relaxation stops, often at its first step in the second functional, once it is predicted to gain under 4 meV more in the first or 8 meV in the second, and that gain is counted. One that runs out of steps may have up to 50 meV left. The size correction (after Kumagai and Oba) uses a static permittivity of 5.9 to 9.6 by axis.", "Each charge's spin was chosen in PBEsol, at a k-point that splits degenerate levels, so a higher one may be the true one. Only its likeliest places were calculated, so a lower one may have been missed. Only the nearest neighbours are listed, so longer bonds may be left out. In such a compound of Cr, HSE06's gap may be too wide as well as too narrow, and the levels' depths err with it. The edges' error also passes into the formation energies of charged states, and of those with a shallow or localised carrier.", "The remaining notes are on the crystal's structure and ground state.", "In a chromate or an alkali metal's vanadate, the gap in r²SCAN can be too wide, as four were by 15 to 23% in our tests."], "caution": "Some of these results are doubtful; see the notes after them.", "structure": {"cell": {"a": 5.485, "b": 8.314, "c": 6.345}, "sites": [["Mg", "4a", 0, 0, 0], ["Cr", "4c", 0, 0.3587, 0.25], ["O", "8f", 0, 0.2467, 0.0438], ["O", "8g", 0.2479, 0.973, 0.25]], "relaxed_in": "r²SCAN", "starting_structure": "a calculated one from the Materials Project"}, "values": {"host_band_gap_eV": 3.78, "stable_charges": [1, 0], "transition_levels": [{"charges": "+1/0", "above_valence_band_eV": 1.27, "below_conduction_band_eV": 2.51}], "formation_energy_with_fermi_level_at_valence_band_top_eV": {"+2": 1.53, "+1": 1.44, "0": 2.71, "-1": 6.78, "-2": 11.11}, "formation_energy_with_fermi_level_in_mid_gap_eV": 2.71, "growth_for_these_energies": {"chemical_potentials_from_elements_at_0_K_eV": {"O": -0.97}, "in_equilibrium_with": ["solid MgO from the Materials Project", "solid MgCr₂O₄ from the Materials Project"]}, "unpaired_electrons": {"+1": 1, "0": 0}, "capture_of_a_carrier": {"charge_before": 1, "captures": "electron", "zero_phonon_line_eV": 2.51, "relaxation_energy_eV": 1.27, "mean_phonon_energy_meV": null, "huang_rhys_factor": null, "classical_barrier_to_nonradiative_capture_eV": null, "emission_peak_if_radiative_eV": 1.24, "emission_width_at_300_K_eV": 0.72}}, "ground_state": {"method": "r²SCAN", "program": "our DFT code", "energy_above_hull_meV_per_atom": 0, "magnetic_order": "none"}, "notes_on_the_results": {"notes": ["Aligned by the mean electrostatic potential, HSE06's valence-band top lies 0.67 eV below r²SCAN's, and its conduction-band bottom 0.46 eV above r²SCAN's, whose gap is 2.65 eV with the supercell's settings. Unless it is said below, a deep level stays put while those edges move, so its depth changes by that edge's shift.", "The formation energies and levels are from single points in our DFT code with r²SCAN, at the same k-point, on the structures that VASP relaxed: the perfect cell's and the defect's at charges of +2, +1, 0, −1 and −2. The elements' energies are our DFT code's too, as the chemical potentials are. The structures, the spins, the orbitals that decide which states count and the relaxation that follows a capture are VASP's. So are r²SCAN's own gap and band edges above, and the energy by which the perfect crystal traps a carrier, which therefore compares only roughly with the energies here.", "No negative state was found to be stable in the gap (though the crossing (0/−1) lies only 0.28 eV inside the conduction band).", "At a charge of 0, it has 1 O at 1.47 Å and 1 Cr at 1.78 Å. At a charge of +1, with one unpaired electron and 76% of the atoms' spin on two O, it has 1 O at 1.34 Å.", "At a charge of +2 it or the atoms near it can rearrange, but the best such structure that was found misses being stable by 0.09 eV where it comes nearest: it has 2 O at 1.42 to 1.49 Å.", "By these energies the crystal can't form from O₂ at 1000 K and 1 bar (−1.10 eV for O), so the growth that needs the least of that gas is taken, whether or not it is the best. From its element at 0 K, whatever else that would form, it costs 0.98 eV less.", "At a charge of +1 the defect can capture an electron from the conduction-band bottom, which frees 2.51 eV. The atoms then rearrange, by 28.7 amu^½ Å in mass-weighted distance, and give 1.27 eV to phonons, so the emission peaks at 1.24 eV. Of that relaxation, 0.27 eV is the correction for the cell's size, mostly for the ions' polarisation beyond it. The motion and its forces are only those within the cell. An atom moves by 1.5 Å or more, so that distance is too long if a like site lies nearer. By the forces that set off that motion, the phonons' mean energy is 59 meV, and so the Huang–Rhys factor is 21. That makes the band 0.65 eV wide at half its height in the cold, and 0.72 eV at 300 K. The two states' parabolas cross 0.30 eV up, which is the classical barrier to capture without light. Any error in HSE06's gap passes into these energies. One pair of parabolas doesn't describe so long a move, so the phonons' energy, the Huang–Rhys factor and the barrier can't be trusted. The electron is taken from its band's edge, though by this method it first traps itself in this crystal, by 0.43 eV, which would lower the zero-phonon line by as much. In our tests in GaN, this method's emission peaks were 0.15 to 0.9 eV too low."]}, "run_times": {"this_property": ["Our DFT code, r²SCAN single point, 7 runs: from 5 s (12 atoms, 60 k-points) to 83 s (97 atoms, 1 k-point, spin-polarised, charged cell) on 4 vCPUs, summing to 5.0 min.", "Our DFT code, HSE06 single point with band energies (12 atoms, 84 k-points, bands at 1 k-point): 33 s on 16 vCPUs (AMD EPYC).", "Our DFT code, r²SCAN single point with band energies (12 atoms, 180 k-points, bands at 4 k-points): 7 s on 4 vCPUs (AMD EPYC).", "Our DFT code, r²SCAN DFPT Γ-point phonons, permittivity and Born charges with their ground state (12 atoms, 128 k-points, further k-points of its own for the field's response): 27 s on 16 vCPUs (AMD EPYC).", "pydefect, finite-size charge corrections, 16 runs: 2 s each on 4 vCPUs, summing to 32 s.", "Its runs, timed or not, include those on the perfect crystal, and any on an element, but not those behind its hull of competing phases."]}}